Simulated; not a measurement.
{"material": "Pmn2₁ WTe₂(001) on Pm-3m ScAl₃(100)", "family": "joints between two conductors", "design": {"substrate": "ScAl3", "film": "WTe2", "fit": 1}, "method": "One abrupt interface between two stoichiometric slabs in vacuum, at 0 K, with the film strained to the substrate. Indices are on the axes of each space group's standard setting. Each crystal was relaxed beforehand in r²SCAN+rVV10 in VASP. The learned potential PET-MAD ranked its faces and endings, and with D3 chose the arrangement, and but for magnetic metals and some other magnets set the film's thinning and inner displacements and each slab's far face, which DFT holds as they are. r²SCAN+rVV10 in our DFT code (PAW, 480 eV, dipole correction) relaxed up to 6 Å on each side of the interface, and the same atoms of each slab alone, for up to three pairs of endings. The values are those of the pair with the highest work of separation less the cost of its two cuts, which is the potential's less what the bare slabs gain in DFT.", "check_against_measurements": {"summary": "The works were compared with published values for 30 pairs. The 6 pairs of solid elements, whose values rest on estimated surface energies, were 0.27 J/m² off (root mean square), but the 24 of a metal on a carbide, nitride or boride, mostly measured as liquid drops and then raised by 28% (the median by which the solid metals' calculated surface energies exceed their liquids' measured surface tensions), were 1.3 J/m² too high on average, and their differences hardly beat predicting none (1.15 against 1.26 J/m²). The work functions of 41 faces, nearly all of elements, were 0.31 eV off, and 0.11 eV too low on average. Works between other compounds, and the distance, are unchecked. About a fifth of the library was added after this comparison: most of its magnets, ordered alloys and semimetals, every crystal of over 24 atoms, and those with Pr, Nd or a noble gas.", "properties": {"work of separation": {"bar": "missed, with an error in a change of 1.18 J/m², against a bar of 0.45 and 1.44 for predicting no change", "least_change_taken_as_resolved": "1.45 J/m²"}, "contact potential": {"bar": "missed, with an error in a change of 0.41 eV, against a bar of 0.30 and 0.82 for predicting no change", "least_change_taken_as_resolved": "0.45 eV"}}}, "warnings": ["Nothing tests how far the two crystals would react in time, or whether this interface could be grown. Other faces, endings or oxygen contents can give very different values."], "caution": "Some of these results are doubtful; see the notes after them.", "substrate": {"formula": "ScAl3", "space_group": "Pm-3m", "lattice_lengths_A": [4.079, 4.079, 4.079], "face": "(100)", "cells_in_the_ending": 1, "outer_planes_before_relaxing": "ScAl, Al₂ at 2.0 Å", "on_the_relaxed_bare_face": "each element's outermost atom lies at a depth of 0.0 Å for Sc and 0.1 Å for Al", "bare_work_function_eV": 3.77}, "film": {"formula": "WTe2", "space_group": "Pmn2_1", "lattice_lengths_A": [3.497, 6.279, 14.387], "face": "(001)", "cells_in_the_ending": 1, "outer_planes_before_relaxing": "Te, Te at 0.6 Å, W₂ at 2.1 Å", "on_the_relaxed_bare_face": "each element's outermost atom lies at a depth of 0.0 Å for Te and 2.0 Å for W", "note": "The lattice lengths are the unstrained crystal's, and the bare levels the strained film's.", "bare_work_function_eV": 4.45}, "fit": "7 cells of WTe₂(001) on 9 of ScAl₃(100), with [3-10] along [010], in 149.8 Å² and 192 atoms; the film is strained by +1.6% and −4.1% in the plane and +2.1% along its normal", "values": {"work_of_separation_J_per_m2": 0.7, "shortest_distance_across_A": 2.83, "contact_potential_eV": 0.68}, "standard_errors": {}, "definitions": {"work_of_separation_J_per_m2": "The energy to part the interface into two relaxed slabs, with the film still strained.", "shortest_distance_across_A": "The shortest distance between an atom of the substrate and one of the film.", "contact_potential_eV": "The film's work function less the substrate's, on the bare faces that join."}, "search": ["the learned potential PET-MAD, with D3's dispersion, relaxed 32 placings of 2 pairs of endings, and has a work of separation of 0.97 J/m² for this one", "ScAl₃ ends, before relaxing and in one cell of its face, in ScAl, Al₂ at 2.0 Å", "WTe₂ ends, before relaxing and in one cell of its face, in Te, Te at 0.6 Å, W₂ at 2.1 Å"], "other_endings": ["in the same DFT with ScAl₃ ending in Al₂, ScAl at 2.0 Å, which ranks 0.24 J/m² behind: contact potential +0.02 eV and work of separation 0.46 J/m², with a bare work function of 4.43 eV for ScAl₃ and Te–Al nearest across (its joined cell's furthest atom, of Te, moved 0.30 Å)"], "bonding": "shortest distance across 2.83 Å (Te–Sc, the film's atom first); contacts within 1.17 times their covalent radii and 0.7 Å of both atoms' shortest: Te–Sc 10.0 per nm² at 2.83–3.56 Å, Te–Al 1.3 per nm² at 3.00–3.01 Å", "structure": {"cell_A": [[-12.238, 0.0, 0.0], [-4.079, -12.238, 0.0], [0.0, 0.0, 38.4]], "symbols": "Al Al Sc Al Al Al Sc Al Al Al Sc Al Al Al Sc Al Al Al Sc Al Al Al Sc Al Al Al Sc Al Al Al Sc Al Al Al Sc Al Al Al Sc Al Al Al Sc Al Al Al Sc Al Al Al Sc Al Al Al Sc Al Al Al Sc Al Al Al Sc Al Al Al Sc Al Al Al Sc Al Al Al Sc Al Al Al Sc Al Al Al Sc Al Al Al Sc Al Al Al Sc Al Al Al Sc Al Al Al Sc Al Al Al Sc Al Al Al Sc Al Te Te W W Te Te Te Te W W Te Te Te Te W W Te Te Te Te W W Te Te Te Te W W Te Te Te Te W W Te Te Te Te W W Te Te Te Te W W Te Te Te Te W W Te Te Te Te W W Te Te Te Te W W Te Te Te Te W W Te Te Te Te W W Te Te Te Te W W Te Te", "substrate_atoms": 108, "positions_from_the_learned_potential_A": [[-12.24, -6.12, 7.09], [-10.2, -8.16, 7.09], [-12.24, -8.16, 9.19], [-10.2, -6.12, 9.13], [-12.24, -6.12, 11.22], [-10.2, -8.16, 11.22], [-12.25, -8.16, 13.25], [-10.2, -6.1, 13.26], [-12.22, -6.1, 15.36], [-10.23, -8.13, 15.26], [-12.23, -8.22, 17.39], [-10.17, -6.12, 17.21], [-12.24, -2.04, 7.09], [-10.2, -4.08, 7.09], [-12.24, -4.08, 9.19], [-10.2, -2.04, 9.13], [-12.24, -2.04, 11.22], [-10.2, -4.08, 11.22], [-12.24, -4.08, 13.27], [-10.2, -2.04, 13.3], [-12.24, -2.05, 15.38], [-10.19, -4.05, 15.36], [-12.18, -4.04, 17.57], [-10.18, -2.02, 17.22], [-8.16, -6.12, 7.09], [-6.12, -8.16, 7.09], [-8.16, -8.16, 9.19], [-6.12, -6.12, 9.13], [-8.16, -6.12, 11.22], [-6.12, -8.16, 11.22], [-8.16, -8.15, 13.25], [-6.11, -6.11, 13.25], [-8.15, -6.05, 15.28], [-6.05, -8.12, 15.29], [-8.15, -8.15, 17.15], [-6.12, -6.13, 17.22], [-8.16, -2.04, 7.09], [-6.12, -4.08, 7.09], [-8.16, -4.08, 9.19], [-6.12, -2.04, 9.13], [-8.16, -2.04, 11.22], [-6.12, -4.08, 11.22], [-8.16, -4.06, 13.25], [-6.12, -2.04, 13.28], [-8.16, -2.03, 15.37], [-6.13, -4.08, 15.32], [-8.15, -4.11, 17.52], [-6.07, -2.03, 17.15], [-12.24, -10.2, 7.09], [-10.2, -12.24, 7.09], [-8.16, -0.0, 9.19], [-10.2, -10.2, 9.13], [-12.24, -10.2, 11.22], [-10.2, -12.24, 11.22], [-8.18, -0.01, 13.25], [-10.21, -10.2, 13.24], [-12.25, -10.21, 15.31], [-10.21, -12.24, 15.3], [-12.15, -12.14, 17.5], [-10.15, -10.16, 17.14], [-4.08, -6.12, 7.09], [-14.28, -8.16, 7.09], [-4.08, -8.16, 9.19], [-2.04, -6.12, 9.13], [-4.08, -6.12, 11.22], [-14.28, -8.16, 11.22], [-4.07, -8.16, 13.24], [-14.27, -6.12, 13.3], [-4.08, -6.17, 15.34], [-14.31, -8.21, 15.34], [-4.12, -8.2, 17.69], [-14.27, -6.22, 17.13], [-4.08, -2.04, 7.09], [-2.04, -4.08, 7.09], [-4.08, -4.08, 9.19], [-2.04, -2.04, 9.13], [-4.08, -2.04, 11.22], [-2.04, -4.08, 11.22], [-4.06, -4.08, 13.27], [-2.03, -2.05, 13.27], [-4.07, -2.05, 15.32], [-2.0, -4.1, 15.37], [-4.08, -4.12, 17.35], [-2.07, -2.06, 17.29], [-8.16, -10.2, 7.09], [-6.12, -12.24, 7.09], [-4.08, -0.0, 9.19], [-6.12, -10.2, 9.13], [-8.16, -10.2, 11.22], [-6.12, -12.24, 11.22], [-4.07, -0.02, 13.24], [-6.11, -10.2, 13.27], [-8.19, -10.23, 15.22], [-2.04, -0.04, 15.33], [-8.18, -12.22, 17.39], [-6.19, -10.17, 17.06], [-4.08, -10.2, 7.09], [-14.28, -12.24, 7.09], [-0.0, -0.0, 9.19], [-14.28, -10.2, 9.13], [-4.08, -10.2, 11.22], [-14.28, -12.24, 11.22], [-12.23, -0.01, 13.27], [-14.28, -10.21, 13.28], [-4.08, -10.19, 15.36], [-14.28, -12.23, 15.38], [-4.14, -12.23, 17.47], [-14.31, -10.21, 17.25], [-9.13, -3.79, 31.31], [-12.33, -5.53, 30.71], [-10.92, -3.49, 29.32], [-8.21, -2.49, 29.11], [-10.3, -5.69, 27.72], [-10.0, -2.18, 27.12], [-12.11, -5.39, 23.95], [-8.95, -3.68, 23.44], [-10.29, -5.74, 21.99], [-13.2, -6.62, 21.81], [-10.98, -3.53, 20.44], [-11.31, -7.1, 19.94], [-12.63, -9.04, 31.31], [-15.83, -10.77, 30.71], [-14.42, -8.73, 29.32], [-11.7, -7.73, 29.11], [-13.79, -10.94, 27.72], [-13.5, -7.43, 27.12], [-15.6, -10.65, 24.03], [-12.42, -8.86, 23.34], [-13.89, -10.86, 21.96], [-4.29, -11.96, 21.85], [-14.45, -8.69, 20.35], [-10.63, -0.04, 19.84], [-6.22, -5.54, 31.31], [-9.42, -7.28, 30.71], [-8.01, -5.24, 29.32], [-5.29, -4.24, 29.11], [-7.38, -7.44, 27.72], [-7.09, -3.93, 27.12], [-9.2, -7.18, 23.99], [-5.99, -5.37, 23.36], [-7.45, -7.37, 21.96], [-10.05, -8.58, 21.83], [-8.08, -5.23, 20.38], [-8.31, -8.75, 19.84], [-9.71, -10.79, 31.31], [-8.83, -0.28, 30.71], [-11.51, -10.48, 29.32], [-8.79, -9.48, 29.11], [-6.8, -0.45, 27.72], [-10.58, -9.18, 27.12], [-8.58, -0.09, 23.89], [-9.44, -10.72, 23.41], [-6.74, -0.51, 21.94], [-9.54, -1.51, 21.81], [-11.55, -10.55, 20.41], [-7.83, -1.82, 19.72], [-12.04, -2.05, 31.31], [-3.01, -3.78, 30.71], [-1.6, -1.74, 29.32], [-11.12, -0.74, 29.11], [-13.21, -3.95, 27.72], [-0.68, -0.44, 27.12], [-2.8, -3.65, 24.05], [-11.8, -1.89, 23.46], [-13.27, -3.88, 22.04], [-3.58, -5.05, 21.86], [-1.62, -1.71, 20.48], [-1.87, -5.13, 19.74], [-3.3, -7.29, 31.31], [-6.5, -9.02, 30.71], [-5.1, -6.98, 29.32], [-2.38, -5.98, 29.11], [-4.47, -9.19, 27.72], [-4.17, -5.68, 27.12], [-6.26, -8.86, 23.89], [-3.07, -7.19, 23.49], [-4.37, -9.25, 21.99], [-7.2, -10.22, 21.76], [-5.07, -7.02, 20.46], [-5.38, -10.5, 19.78], [-2.72, -0.3, 31.31], [-5.92, -2.03, 30.71], [-8.59, -12.23, 29.32], [-5.88, -11.23, 29.11], [-3.89, -2.2, 27.72], [-7.67, -10.93, 27.12], [-5.71, -1.92, 23.99], [-2.49, -0.15, 23.42], [-3.87, -2.19, 22.04], [-6.78, -3.17, 21.84], [-4.51, -0.03, 20.38], [-4.88, -3.57, 20.01]], "relaxed_positions_A": [[-12.24, -6.12, 7.09], [-10.2, -8.16, 7.09], [-12.24, -8.16, 9.19], [-10.2, -6.12, 9.13], [-12.24, -6.12, 11.22], [-10.2, -8.16, 11.22], [-12.24, -8.16, 13.28], [-10.2, -6.11, 13.26], [-12.22, -6.1, 15.36], [-10.21, -8.15, 15.3], [-12.21, -8.18, 17.38], [-10.17, -6.11, 17.21], [-12.24, -2.04, 7.09], [-10.2, -4.08, 7.09], [-12.24, -4.08, 9.19], [-10.2, -2.04, 9.13], [-12.24, -2.04, 11.22], [-10.2, -4.08, 11.22], [-12.25, -4.07, 13.3], [-10.21, -2.04, 13.3], [-12.24, -2.04, 15.41], [-10.19, -4.05, 15.38], [-12.19, -4.08, 17.62], [-10.19, -2.03, 17.25], [-8.16, -6.12, 7.09], [-6.12, -8.16, 7.09], [-8.16, -8.16, 9.19], [-6.12, -6.12, 9.13], [-8.16, -6.12, 11.22], [-6.12, -8.16, 11.22], [-8.16, -8.15, 13.27], [-6.12, -6.11, 13.26], [-8.15, -6.08, 15.32], [-6.08, -8.13, 15.33], [-8.17, -8.16, 17.27], [-6.13, -6.13, 17.27], [-8.16, -2.04, 7.09], [-6.12, -4.08, 7.09], [-8.16, -4.08, 9.19], [-6.12, -2.04, 9.13], [-8.16, -2.04, 11.22], [-6.12, -4.08, 11.22], [-8.16, -4.06, 13.27], [-6.12, -2.04, 13.28], [-8.16, -2.04, 15.39], [-6.14, -4.09, 15.37], [-8.17, -4.11, 17.6], [-6.1, -2.04, 17.21], [-12.24, -10.2, 7.09], [-10.2, -12.24, 7.09], [-8.16, -0.0, 9.19], [-10.2, -10.2, 9.13], [-12.24, -10.2, 11.22], [-10.2, -12.24, 11.22], [-8.17, -0.01, 13.29], [-10.21, -10.21, 13.24], [-12.24, -10.21, 15.34], [-10.2, -12.24, 15.35], [-12.19, -12.17, 17.55], [-10.17, -10.18, 17.2], [-4.08, -6.12, 7.09], [-14.28, -8.16, 7.09], [-4.08, -8.16, 9.19], [-2.04, -6.12, 9.13], [-4.08, -6.12, 11.22], [-14.28, -8.16, 11.22], [-4.08, -8.17, 13.27], [-14.28, -6.12, 13.29], [-4.1, -6.16, 15.37], [-14.31, -8.2, 15.36], [-4.11, -8.18, 17.76], [-14.27, -6.21, 17.18], [-4.08, -2.04, 7.09], [-2.04, -4.08, 7.09], [-4.08, -4.08, 9.19], [-2.04, -2.04, 9.13], [-4.08, -2.04, 11.22], [-2.04, -4.08, 11.22], [-4.07, -4.08, 13.3], [-2.03, -2.04, 13.27], [-4.07, -2.04, 15.36], [-2.01, -4.08, 15.4], [-4.09, -4.09, 17.4], [-2.05, -2.04, 17.33], [-8.16, -10.2, 7.09], [-6.12, -12.24, 7.09], [-4.08, -0.0, 9.19], [-6.12, -10.2, 9.13], [-8.16, -10.2, 11.22], [-6.12, -12.24, 11.22], [-4.07, -0.01, 13.28], [-6.12, -10.2, 13.28], [-8.18, -10.22, 15.29], [-2.04, -0.02, 15.38], [-8.2, -12.24, 17.5], [-6.19, -10.15, 17.15], [-4.08, -10.2, 7.09], [-14.28, -12.24, 7.09], [-0.0, -0.0, 9.19], [-14.28, -10.2, 9.13], [-4.08, -10.2, 11.22], [-14.28, -12.24, 11.22], [-12.24, -0.0, 13.3], [-14.28, -10.2, 13.27], [-4.07, -10.18, 15.39], [-14.28, -12.23, 15.39], [-4.08, -12.2, 17.52], [-14.27, -10.19, 17.27], [-9.29, -3.96, 31.47], [-12.49, -5.7, 30.88], [-11.08, -3.66, 29.48], [-8.36, -2.66, 29.28], [-10.45, -5.87, 27.88], [-10.16, -2.36, 27.28], [-12.12, -5.47, 24.21], [-9.02, -3.74, 23.58], [-10.4, -5.78, 22.13], [-13.14, -6.75, 22.04], [-11.05, -3.57, 20.6], [-11.4, -7.14, 20.01], [-12.78, -9.21, 31.47], [-15.98, -10.94, 30.88], [-14.58, -8.9, 29.48], [-11.86, -7.9, 29.28], [-13.95, -11.11, 27.88], [-13.65, -7.6, 27.28], [-15.6, -10.67, 24.24], [-12.49, -8.99, 23.57], [-13.88, -11.01, 22.16], [-4.34, -12.02, 22.11], [-14.51, -8.77, 20.64], [-10.78, -0.12, 20.05], [-6.37, -5.71, 31.47], [-9.57, -7.45, 30.88], [-8.17, -5.41, 29.48], [-5.45, -4.41, 29.28], [-7.54, -7.61, 27.88], [-7.24, -4.1, 27.28], [-9.24, -7.21, 24.12], [-6.07, -5.43, 23.53], [-7.43, -7.5, 22.14], [-10.22, -8.53, 21.96], [-8.1, -5.28, 20.56], [-8.39, -8.82, 20.02], [-9.87, -10.96, 31.47], [-8.99, -0.45, 30.88], [-11.66, -10.65, 29.48], [-8.95, -9.65, 29.28], [-6.95, -0.62, 27.88], [-10.74, -9.35, 27.28], [-8.64, -0.19, 24.15], [-9.58, -10.73, 23.53], [-6.91, -0.51, 22.1], [-9.64, -1.55, 22.0], [-11.64, -10.57, 20.49], [-7.92, -1.85, 19.88], [-12.2, -2.22, 31.47], [-3.16, -3.95, 30.88], [-1.75, -1.91, 29.48], [-11.28, -0.91, 29.28], [-13.37, -4.12, 27.88], [-0.83, -0.61, 27.28], [-2.83, -3.72, 24.29], [-11.87, -1.98, 23.67], [-13.3, -4.01, 22.29], [-3.66, -5.06, 22.08], [-1.63, -1.79, 20.75], [-1.94, -5.25, 20.03], [-3.46, -7.46, 31.47], [-6.66, -9.19, 30.88], [-5.25, -7.16, 29.48], [-2.54, -6.15, 29.28], [-4.62, -9.36, 27.88], [-4.33, -5.85, 27.28], [-6.35, -8.93, 24.17], [-3.15, -7.24, 23.68], [-4.52, -9.3, 22.25], [-7.25, -10.27, 21.98], [-5.07, -7.07, 20.64], [-5.43, -10.61, 20.01], [-2.88, -0.47, 31.47], [-6.08, -2.2, 30.88], [-8.75, -12.4, 29.48], [-6.03, -11.4, 29.28], [-4.04, -2.37, 27.88], [-7.82, -11.1, 27.28], [-5.79, -1.94, 24.12], [-2.58, -0.22, 23.64], [-3.89, -2.31, 22.24], [-6.82, -3.21, 21.97], [-4.53, -0.09, 20.59], [-4.89, -3.61, 20.13]], "largest_force_eV_per_A": 0.077}, "notes_on_the_results": {"warnings": ["WTe₂ has few states at its Fermi level, which its faces, strain or doping can therefore move, and it's calculated without spin–orbit coupling."]}, "run_times": ["structure search with the learned potential PET-MAD and D3 (192 atoms): 360 s on 16 vCPUs (AMD EPYC).", "r²SCAN+rVV10 relaxation of a slab in our DFT code, 5 runs (84 to 192 atoms): 97 to 828 s each on 16 vCPUs (AMD EPYC, Intel Xeon).", "r²SCAN+rVV10 single point of a slab in our DFT code, 2 runs (192 atoms): 685 to 752 s each on 60 vCPUs (Intel Xeon).", "r²SCAN+rVV10 single point of a slab in our DFT code, 3 runs (84 to 108 atoms): 152 to 251 s each on 16 vCPUs (AMD EPYC, Intel Xeon)."]}